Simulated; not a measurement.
{"formula": "Sn3AsTeS", "space_group": "P2_1/m", "property": "plasma frequency and Fermi velocity", "method": {"name": "r²SCAN+rVV10", "program": "The DFT code and BoltzTraP2 26.3.1", "known_error": "In our tests on 28 metals, its plasma frequencies missed the measured ones by 13% in the median and were mostly too high, most of all in the magnets Fe and FeSn, at 1.7 and 2.6 times the measured."}, "notes": ["BoltzTraP2 interpolated the bands from 1150 irreducible k-points. The sums over the Fermi surface are at 300 K, without spin–orbit coupling. The plasma frequency is Drude's, unscreened. All electrons are taken to have one mean free path λ, which isn't calculated. Correlations that make electrons heavier are left out."], "structure": {"cell": {"a": 8.615, "b": 4.125, "c": 10.344, "beta": 87.07}, "sites": [["Sn", "2e", 0.1, 0.25, 0.1212], ["Sn", "2e", 0.3203, 0.25, 0.4371], ["Sn", "2e", 0.642, 0.25, 0.1374], ["As", "2e", 0.1318, 0.25, 0.858], ["Te", "2e", 0.6282, 0.25, 0.828], ["S", "2e", 0.6208, 0.25, 0.4017]], "relaxed_in": "r²SCAN+rVV10", "starting_structure": "a calculated one from the Alexandria database"}, "values": {"plasma_frequency_eV": 3.44, "rms_fermi_velocity_1e5_m_per_s": 6.67, "resistivity_times_mean_free_path_1e-16_ohm_m2": 29.8, "lowest_plasma_frequency_eV": 0.7, "highest_plasma_frequency_eV": 4.51, "resistivity_times_mean_free_path_along_best_axis_1e-16_ohm_m2": 18.1, "resistivity_times_mean_free_path_along_worst_axis_1e-16_ohm_m2": 586}, "ground_state": {"method": "r²SCAN+rVV10", "program": "dft", "energy_above_hull_meV_per_atom": 112, "magnetic_order": "none"}, "notes_on_the_results": {"notes": ["The plasma frequency is 4.51 eV along b, 3.83 along a and 0.70 normal to the ab plane, with a root mean square of 3.44. On their own k-mesh, these sums have 0.31 states per eV and atom at the Fermi level.", "The resistivity times λ is 18.1 × 10⁻¹⁶ Ω m² along b, 22.9 along a and 586 normal to the ab plane, with a harmonic mean of 29.8."]}, "run_times": {"this_property": ["r²SCAN+rVV10 single point with band energies, 7 runs (12 atoms, 120 k-points): from 13 s (bands at 59 k-points) to 61 s (bands at 1,150 k-points) on 16 vCPUs (AMD EPYC), summing to 3.4 min.", "BoltzTraP2, band interpolation and Boltzmann transport, 4 runs (12 atoms, 4 bands): from 3 s (59 irreducible k-points) to 7 s (1,150 irreducible k-points) on 4 vCPUs (AMD EPYC), summing to 16 s.", "Together these used 56 vCPU-minutes."]}}